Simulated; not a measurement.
{"formula": "Cu3Ag", "space_group": "Pmmm", "property": "relaxed structure and formation energy", "method": {"name": "r²SCAN", "program": "dft", "known_error": "On alloys and other crystals with few anions or none in our tests, it missed measured formation enthalpies by 0.05 eV per atom and volumes by 1.5% on average. Its competing phases and elements may have used any of our builds. Put on one zero, their energies agreed within 0.13 meV per atom in nine of ten, but about one magnetic run in fifty ended in another state."}, "notes": ["A learned potential took the relaxation's first steps, and DFT finished it. No distortion of lower symmetry was looked for, except any that an order of spins or orbitals brings, so the crystal may be unstable against one.", "The hull is built from a list of measured and predicted phases of these elements, in the same method. Most of those were relaxed by a learned potential and then loosely by DFT, which in a few left the potential's cell as it was.", "In our tests the cohesive energies of 22 transition metals missed by 0.4 eV per atom on average, and a compound carries its elements' errors in proportion.", "The states at the Fermi level are averaged over about 0.1 eV.", "A label such as Cu1 counts that element's sites, in the structure's order.", "The formation energy is relative to fcc Cu and fcc Ag."], "values": {"formation_energy_eV_per_atom": 0.09, "energy_above_hull_meV_per_atom": 90, "cohesive_energy_eV_per_atom": 3.55, "band_gap_eV": 0.0, "states_at_fermi_level_per_eV_per_atom": 0.28, "unenhanced_sommerfeld_coefficient_mJ_per_K2_per_mol_of_atoms": 0.65, "density_g_per_cm3": 9.56, "volume_Å3_per_atom": 12.96, "magnetic_order": "none", "dimensions_of_bonding": 3, "is_polar": false, "nearest_neighbours_Å": {"Cu–Cu": 2.47, "Cu–Ag": 2.67}, "neighbours": {"Cu1": "10 Cu (8 at 2.53 and 2 at 2.71 Å) and 2 Ag at 2.75 Å [cuboctahedron]", "Cu2": "8 Cu at 2.47 to 3.02 Å and 4 Ag at 2.67 Å [cuboctahedron]", "Ag": "10 Cu (8 at 2.67 and 2 at 2.75 Å) and 2 Ag at 2.71 Å [cuboctahedron]"}, "lowest_mixture_of_other_formulas": [{"formula": "Cu", "share_of_atoms": 0.75}, {"formula": "Ag", "share_of_atoms": 0.25}], "energy_above_that_mixture_meV_per_atom": 90}, "structure": {"cell": {"a": 2.708, "b": 3.484, "c": 5.496}, "sites": [["Cu", "1a", 0, 0, 0], ["Cu", "2t", 0.5, 0.5, 0.2251], ["Ag", "1c", 0, 0, 0.5]], "relaxed_in": "r²SCAN", "before_relaxation": {"source": "a calculated one from the Open Quantum Materials Database", "space_group": "Pmmm", "cell": {"a": 2.707, "b": 3.606, "c": 5.458}, "sites": [["Cu", "1a", 0, 0, 0], ["Cu", "2t", 0.5, 0.5, 0.2274], ["Ag", "1c", 0, 0, 0.5]]}}, "notes_on_the_results": {"notes": ["Another structure of this formula, one from OQMD in space group P4/nmm, lies 32 meV per atom below the crystal. That structure has a formation energy of 0.058 eV per atom and 12.9 Å³ per atom, and is listed with 8 atoms in its primitive cell. On its own mesh of k-points, that structure's gap is zero in r²SCAN.", "No lower state came from starting with parallel spins."]}, "run_times": {"relaxation_and_ground_state": ["The learned potential PET-MAD, first guess at the structure, which DFT may not use (4 atoms): 11 s on 4 vCPUs (Intel Xeon).", "r²SCAN single point, 4 runs (4 atoms): from 6 s (180 k-points, spin-polarised) to 10 s (600 k-points, spin-polarised, light settings) on 4 vCPUs (AMD EPYC), summing to 31 s.", "r²SCAN relaxation (4 atoms, 700 k-points, 6 steps): 14 s on 4 vCPUs (AMD EPYC).", "r²SCAN relaxation (4 atoms, 4,032 k-points, 7 steps): 16 s on 16 vCPUs (AMD EPYC).", "r²SCAN single point with band energies (4 atoms, 800 k-points, bands at 640 k-points): 16 s on 4 vCPUs (AMD EPYC).", "Together these used 9.1 vCPU-minutes."]}}